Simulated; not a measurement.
{"formula": "Sr2AgIn6", "space_group": "C2/m", "property": "electric field gradients and quadrupole couplings", "method": {"name": "r²SCAN", "program": "dft", "known_error": "In our tests on 74 crystals, 83 quadrupole couplings of various elements lay typically 10% from the measured ones, and within 25% four times in five, though small ones can be far off."}, "notes": ["The gradients are for atoms at rest. Vzz is the tensor's principal value of largest size. A coupling is the size of eQVzz/h, for the isotope's tabulated quadrupole moment Q (Stone, IAEA, INDC(NDS)-0833, 2021). A site's number counts its element's sites in the structure's order.", "Spin–orbit coupling is left out, which can move the gradients at and beside In. In our tests it moved some heavy elements' by next to nothing, and Bi's in Bi₂Se₃ by over half."], "caution": "Some of these results are doubtful; see the notes after them.", "values": {"sites": {"Sr": {"Vzz_1e21_V_per_m2": 0.63, "asymmetry": 0.72, "isotope": "87Sr", "quadrupole_coupling_size_MHz": 4.68, "highest_NQR_line_MHz": 0.746}, "Ag": {"Vzz_1e21_V_per_m2": -0.43, "asymmetry": 0.12}, "In1": {"Vzz_1e21_V_per_m2": -6.19, "asymmetry": 0.86, "Vzz_axis": "at 38° to its shortest bond (to Ag)", "isotope": "115In", "quadrupole_coupling_size_MHz": 115, "highest_NQR_line_MHz": 18.0}, "In2": {"Vzz_1e21_V_per_m2": 6.23, "asymmetry": 0.53, "Vzz_axis": "towards a neighbouring In", "isotope": "115In", "quadrupole_coupling_size_MHz": 116, "highest_NQR_line_MHz": 18.9}}}, "structure": {"cell": {"a": 11.487, "b": 6.594, "c": 6.812, "beta": 106.58}, "sites": [["Sr", "4i", 0.3527, 0, 0.1498], ["Ag", "2a", 0, 0, 0], ["In", "4i", 0.1185, 0, 0.6858], ["In", "8j", 0.1331, 0.2694, 0.3265]], "relaxed_in": "r²SCAN", "starting_structure": "a calculated one from the Alexandria database"}, "ground_state": {"method": "r²SCAN", "program": "dft", "energy_above_hull_meV_per_atom": 65, "magnetic_order": "none"}, "notes_on_the_results": {"notes": ["By Löwdin's projections, In1's p orbital along the axis of Vzz holds 0.76 electrons, and the two across it 0.65 each on average; In2's p orbital along the axis of Vzz holds 0.60 electrons, and the two across it 0.72 each on average. These counts move charge from anions to cations, so they compare only between sites with like neighbours, and to about 0.03 electron. In our tests an imbalance of under 0.2 electron followed the gradient poorly.", "At Sr and Ag, a coarser mesh of k-points may change the gradient by up to a quarter, or by 0.04 × 10²¹ V/m² where it is small.", "Where the asymmetry is near 1, Vzz's sign and axis say little.", "The remaining notes are on the crystal's structure and ground state.", "Another structure of this formula, one from Alexandria in space group P-3m1, lies 21 meV per atom below the crystal."]}, "run_times": {"this_property": ["r²SCAN single point with electric field gradients, 2 runs (9 atoms): 34 s (1,690 k-points) and 37 s (800 k-points) on 16 vCPUs (Intel Xeon).", "r²SCAN single point (9 atoms, 384 k-points): 17 s on 16 vCPUs (Intel Xeon).", "Together these used 23 vCPU-minutes."]}}